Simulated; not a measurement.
{"formula": "SrP", "space_group": "P-62m", "property": "phonon spectrum", "method": {"name": "harmonic phonons by finite displacements in r²SCAN+rVV10", "program": "The DFT code for the forces and phonopy 4.13 for the interpolation, with our own scripts for the force constants and sums", "known_error": "In our tests of r²SCAN on insulators without moments, the highest optical frequency at Γ, without any longitudinal shift, was typically 1.3% from the measured one (91 crystals) and the entropy at 298 K 1.2% (62), with nine in ten within about 6 and 4%, but one soft polar mode was 30% too low."}, "notes": ["The force constants are from frozen waves at 4 distinct wavevectors, on a superlattice that is at least 12 Å across.", "The LO–TO splitting is from Born charges and ε∞ found by perturbation theory with r²SCAN.", "The sums over the modes are given whether or not the crystal survives to each temperature, and leave out anharmonicity and thermal expansion.", "An instability between the calculated wavevectors could be missed, as could a weak one to a uniform strain.", "The Debye temperature is that of a Debye spectrum with the same mean frequency, and can lie far from the usual one, which rests on the sound waves.", "The dispersion's lines are in the reciprocal axes of the conventional cell, and run from Γ up to the wave that doubles the primitive cell. A point with * is interpolated, which is least sure for the lowest branches, and can make a real mode imaginary. At ζ = 0 the longitudinal modes have their shift for that direction."], "caution": "The crystal's structure or ground state is in some doubt; see the notes after the results.", "structure": {"cell": {"a": 8.045, "c": 6.025}, "sites": [["Sr", "3f", 0.3049, 0, 0], ["Sr", "3g", 0.6399, 0, 0.5], ["P", "2e", 0, 0, 0.3133], ["P", "4h", "1/3", "2/3", 0.1919]], "relaxed_in": "r²SCAN+rVV10", "starting_structure": "a measured one from the Crystallography Open Database"}, "values": {"has_imaginary_modes": false, "highest_frequency_cm-1": 432, "optical_frequencies_at_gamma_cm-1": [107, 109, 109, 110, 111, 111, 113, 113, 122, 122, 128, 128, 144, 144, 159, 160, 160, 173, 173, 181, 204, 204, 215, 215, 215, 215, 223, 223, 232, 232, 368, 372, 429], "frequencies_at_zone_boundary_cm-1": {"M": [66, 68, 68, 71, 83, 102, 105, 107, 108, 111, 117, 118, 124, 125, 127, 133, 134, 153, 158, 167, 174, 176, 176, 199, 204, 213, 215, 219, 220, 224, 236, 255, 261, 369, 371, 429], "L": [73, 83, 85, 86, 91, 94, 94, 94, 98, 99, 100, 101, 128, 133, 135, 143, 147, 152, 181, 188, 198, 204, 205, 207, 209, 219, 221, 225, 226, 227, 230, 234, 240, 374, 375, 432], "A": [77, 77, 85, 85, 98, 98, 99, 99, 107, 118, 122, 122, 122, 123, 123, 124, 130, 140, 174, 203, 203, 206, 206, 206, 207, 221, 221, 223, 223, 225, 225, 237, 237, 372, 377, 432]}, "dispersion_cm-1": {"(ζ, 0, 0)": {"ζ = 0": [0, 0, 0, 107, 109, 109, 110, 111, 111, 113, 114, 122, 122, 128, 129, 144, 144, 159, 160, 160, 173, 173, 181, 204, 204, 215, 215, 215, 220, 223, 231, 232, 276, 368, 372, 429], "ζ = 1/4*": [33, 36, 58, 96, 98, 102, 108, 108, 109, 113, 117, 119, 120, 125, 128, 144, 149, 150, 159, 163, 174, 176, 179, 201, 202, 214, 215, 218, 220, 225, 234, 239, 272, 368, 372, 429], "ζ = 1/2": [66, 68, 68, 71, 83, 102, 105, 107, 108, 111, 117, 118, 124, 125, 127, 133, 134, 153, 158, 167, 174, 176, 176, 199, 204, 213, 215, 219, 220, 224, 236, 255, 261, 369, 371, 429]}, "(ζ, ζ, 0)": {"ζ = 0": [0, 0, 0, 107, 109, 109, 110, 111, 111, 113, 114, 122, 122, 128, 129, 144, 144, 159, 160, 160, 173, 173, 181, 204, 204, 215, 215, 215, 220, 223, 231, 232, 276, 368, 372, 429], "ζ = 1/3*": [64, 67, 67, 76, 80, 80, 109, 113, 113, 120, 120, 124, 127, 129, 129, 131, 138, 138, 156, 156, 175, 175, 175, 197, 210, 210, 218, 218, 218, 224, 250, 250, 255, 370, 370, 429], "ζ = 1/2": [66, 68, 68, 71, 83, 102, 105, 107, 108, 111, 117, 118, 124, 125, 127, 133, 134, 153, 158, 167, 174, 176, 176, 199, 204, 213, 215, 219, 220, 224, 236, 255, 261, 369, 371, 429]}, "(0, 0, ζ)": {"ζ = 0": [0, 0, 0, 107, 109, 109, 110, 111, 111, 113, 113, 122, 122, 128, 128, 144, 144, 159, 160, 167, 173, 173, 204, 204, 215, 215, 215, 215, 223, 223, 227, 232, 232, 368, 372, 429], "ζ = 1/4*": [44, 44, 68, 102, 102, 103, 103, 105, 109, 109, 113, 122, 122, 124, 124, 143, 148, 153, 163, 178, 186, 186, 211, 211, 214, 214, 220, 220, 223, 225, 225, 234, 234, 370, 375, 431], "ζ = 1/2": [77, 77, 85, 85, 98, 98, 99, 99, 107, 118, 122, 122, 122, 123, 123, 124, 130, 140, 174, 203, 203, 206, 206, 206, 207, 221, 221, 223, 223, 225, 225, 237, 237, 372, 377, 432]}}, "density_of_states": {"bin_width_cm-1": 25, "percent_of_modes": [0, 1, 4, 13, 18, 11, 7, 9, 19, 8, 1, 0, 0, 0, 5, 1, 0, 3]}, "mean_frequency_cm-1": 174, "mean_frequency_by_element_cm-1": {"Sr": 121, "P": 227}, "debye_temperature_of_the_mean_frequency_K": 333, "widest_gap_cm-1": 92, "branch_groups": [{"branches": 33, "range_cm-1": [0, 276], "kinetic_energy_percent": {"Sr": 54, "P": 46}}, {"branches": 2, "range_cm-1": [368, 377], "kinetic_energy_percent": {"P": 99}}, {"branches": 1, "range_cm-1": [429, 432], "kinetic_energy_percent": {"P": 99}}], "zero_point_energy_meV_per_atom": 32.3, "vibrational_free_energy_meV_per_atom": {"50 K": 32, "100 K": 28, "200 K": 10, "298 K": -20, "600 K": -152, "1000 K": -387}, "vibrational_entropy_J_per_K_mol_atoms": {"50 K": 3.2, "100 K": 11.0, "200 K": 24.1, "298 K": 33.1, "600 K": 49.9, "1000 K": 62.5}, "isochoric_heat_capacity_J_per_K_mol_atoms": {"50 K": 7.1, "100 K": 15.6, "200 K": 21.6, "298 K": 23.3, "600 K": 24.5, "1000 K": 24.8}, "isochoric_specific_heat_at_298_K_J_per_g_K": 0.393, "mean_on_site_force_constant_N_per_m": {"Sr": 85, "P": 107}, "rms_displacement_along_one_axis_at_298_K_Å": {"Sr": 0.093, "P": 0.096}, "rms_displacement_along_one_axis_at_0_K_Å": {"Sr": 0.042, "P": 0.054}, "rms_displacement_by_axis_at_298_K_Å": {"Sr": {"c": 0.093, "perpendicular to c": 0.093}, "P": {"c": 0.09, "perpendicular to c": 0.098}}}, "ground_state": {"method": "r²SCAN+rVV10", "program": "dft", "energy_above_hull_meV_per_atom": 0, "magnetic_order": "none"}, "notes_on_the_results": {"notes": ["The optical frequencies at Γ are without the shift of the longitudinal modes, which takes none above the highest.", "The zone's boundary is listed only where a wave doubles the cell. The softest mode there has 77% of its kinetic energy on Sr and 23% on P, and moves the atoms mostly perpendicular to c. Sr moves furthest.", "The remaining notes are on the crystal's structure and ground state.", "At its size, the gap in r²SCAN+rVV10 is typically 20 to 40% too narrow, by our tests, and can be under half the real one."]}, "run_times": {"this_property": ["r²SCAN+rVV10 single point (12 atoms, 288 k-points): 27 s on 4 vCPUs (AMD EPYC).", "r²SCAN+rVV10 single point, 33 runs: from 19 s (12 atoms, 288 k-points) to 1.8 min (24 atoms, 144 k-points) on 16 vCPUs (AMD EPYC), summing to 29 min.", "r²SCAN DFPT permittivity and Born charges with their ground state (12 atoms, 80 k-points, further k-points of its own for the field's response): 42 s on 16 vCPUs (AMD EPYC).", "phonopy, phonon spectrum and thermal properties from given force constants (12 atoms): 3 s on 4 vCPUs (Intel Xeon).", "phonopy, phonon density of states from given force constants (12 atoms): 2 s on 4 vCPUs (Intel Xeon).", "phonopy, phonon dispersion from given force constants (12 atoms): 2 s on 4 vCPUs (Intel Xeon).", "Together these used 8.0 vCPU-hours."]}}